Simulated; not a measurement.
{"formula": "Ba2LaNbO6", "space_group": "P2_1/c", "property": "band gap", "method": {"name": "HSE06, without phonons or spin–orbit coupling, but for the values that name the coupling", "program": "dft"}, "notes": ["HSE06's band edges were sought on its k-mesh, at points where the ground state's bands lie at or near their edges, and where its own levels pointed to a narrower gap. So a place that symmetry doesn't fix is usually taken from those bands, and is only rough.", "Coordinates of k are in the reciprocal axes of the conventional cell."], "values": {"band_gap_eV": 4.59, "gap_type": "indirect", "valence_top_at": "near k = (0.39, 0.34, −0.3)", "conduction_bottom_at": "Γ", "least_direct_gap_eV": 4.67, "least_direct_gap_at": "Γ", "band_gap_with_spin_orbit_eV": 4.58}, "structure": {"cell": {"a": 6.163, "b": 6.097, "c": 10.537, "beta": 125.14}, "sites": [["Ba", "4e", 0.2585, 0.0098, 0.7519], ["La", "2a", 0, 0, 0], ["Nb", "2d", 0.5, 0, 0.5], ["O", "4e", 0.2022, 0.0065, 0.2736], ["O", "4e", 0.3017, 0.7186, 0.0389], ["O", "4e", 0.3266, 0.2433, 0.5395]], "relaxed_in": "r²SCAN", "starting_structure": "a calculated one from the Alexandria database"}, "ground_state": {"method": "r²SCAN", "program": "dft", "energy_above_hull_meV_per_atom": 0, "band_gap_eV": 3.61, "magnetic_order": "none"}, "notes_on_the_results": {"notes": ["The gap with spin–orbit coupling is HSE06's, less the 0.01 eV that the coupling takes from the gap in r²SCAN on this structure."], "on_the_method": {"known_error": "In our tests on 35 oxides of early transition metals to which it gave over 4 eV, HSE06's gap was always wider than the measured one, mostly an edge of absorption, by 1.0 eV on average."}}, "run_times": {"this_property": ["HSE06 single point with band energies (20 atoms, 18 k-points, bands at 8 k-points): 22 s on 16 vCPUs (AMD EPYC).", "r²SCAN+SOC single point with band energies (20 atoms, 36 k-points, with a search for the band edges over many further k-points): 24 s on 16 vCPUs (AMD EPYC).", "Together these used 12 vCPU-minutes.", "Of these, the runs added for a study of the band edges with spin–orbit coupling (methods run: r²SCAN+SOC) used 6.4 vCPU-minutes.", "A calculation may also rest on runs that weren't added for it."]}}